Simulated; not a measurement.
{"series": "Capture at the (+3/+2) level of F on a group-IV site, in several hosts", "what_changes": "the host", "about": "These values are gathered from the members' own records, and the series may have further members that aren't given here. A pair of members is compared in the methods that have both. The methods disagree on it if two put it in opposite orders, each by more than any stated margin, and it's otherwise too close to tell if one is within that margin. Signs are counted likewise. A percentage is null where the mean size is within the margin. Agreement between methods doesn't show that they're right.", "quantities": [{"quantity": "the level above the valence band, in eV", "methods_and_checks": ["DFT, in supercells of 120 to 224 sites, with the screened hybrid HSE06, r²SCAN with 1/ε∞ of exact exchange (DD-r²SCAN), the middle-range hybrid HISS and plain r²SCAN. Each has its own band edges and its own curves, along the line between the two charges' minima. A small v is a vacancy. HSE06's levels passed their lab check, missing 55 measured ones, mostly in Si, Ge and GaN, by 0.13 eV on average (10% of the gap), while HISS's and r²SCAN's failed it. HSE06's differences within a host missed by 0.14 eV, nearly their own mean size, its only three in oxides were about 0.4 eV too shallow, and no gate oxide or silicon nitride was checked."], "members": [{"member": "F_C in 3C-SiC", "HSE06": 1.1, "DD-r²SCAN": 1.29, "HISS": 1.55, "r²SCAN": 0.67}, {"member": "F_C in 4H-SiC", "note": "It lies on the quasi-cubic site of C. +2 is never the stable charge. Its own record has further notes.", "HSE06": 1.2, "DD-r²SCAN": 1.3, "HISS": 1.6, "r²SCAN": 0.74}], "agreement": {"margin": 0.03, "all methods": {"on_each_member's_sign": {"agree": 2, "disagree": 0}, "on_each_pair's_order": {"agree": 0, "disagree": 0, "too_close_to_tell": 1}}, "DD-r²SCAN against HSE06": {"on_each_member's_sign": {"agree": 2, "disagree": 0}, "on_each_pair's_order": {"agree": 0, "disagree": 0, "too_close_to_tell": 1}, "mean_difference": 0.145, "mean_absolute_difference_as_percent_of_the_mean_size": 12.6, "mean_absolute_difference_in_changes_between_members_as_percent_of_their_mean_size": 90.0}, "HISS against HSE06": {"on_each_member's_sign": {"agree": 2, "disagree": 0}, "on_each_pair's_order": {"agree": 1, "disagree": 0}, "mean_difference": 0.425, "mean_absolute_difference_as_percent_of_the_mean_size": 37.0, "mean_absolute_difference_in_changes_between_members_as_percent_of_their_mean_size": 50.0}, "r²SCAN against HSE06": {"on_each_member's_sign": {"agree": 2, "disagree": 0}, "on_each_pair's_order": {"agree": 1, "disagree": 0}, "mean_difference": -0.445, "mean_absolute_difference_as_percent_of_the_mean_size": 38.7, "mean_absolute_difference_in_changes_between_members_as_percent_of_their_mean_size": 30.0}}}, {"quantity": "the mean of the two charges' relaxation energies, in eV", "methods_and_checks": ["DFT, in supercells of 120 to 224 sites, with the screened hybrid HSE06, r²SCAN with 1/ε∞ of exact exchange (DD-r²SCAN), the middle-range hybrid HISS and plain r²SCAN. Each has its own band edges and its own curves, along the line between the two charges' minima. A small v is a vacancy. These missed their lab check: 20 in HSE06, mostly in GaN, were too large by 0.17 eV on average (53% of their mean), as an offset and not a factor, though changes within a host were good to 28%."], "members": [{"member": "F_C in 3C-SiC", "HSE06": 0.17, "DD-r²SCAN": 0.2, "HISS": 0.19, "r²SCAN": 0.17}, {"member": "F_C in 4H-SiC", "note": "It lies on the quasi-cubic site of C. +2 is never the stable charge. Its own record has further notes.", "HSE06": 0.51, "DD-r²SCAN": 0.63, "HISS": 0.64, "r²SCAN": 0.53}], "agreement": {"margin": 0.03, "all methods": {"on_each_member's_sign": {"agree": 2, "disagree": 0}, "on_each_pair's_order": {"agree": 1, "disagree": 0}}, "DD-r²SCAN against HSE06": {"on_each_member's_sign": {"agree": 2, "disagree": 0}, "on_each_pair's_order": {"agree": 1, "disagree": 0}, "mean_difference": 0.075, "mean_absolute_difference_as_percent_of_the_mean_size": 22.1, "mean_absolute_difference_in_changes_between_members_as_percent_of_their_mean_size": 26.5}, "HISS against HSE06": {"on_each_member's_sign": {"agree": 2, "disagree": 0}, "on_each_pair's_order": {"agree": 1, "disagree": 0}, "mean_difference": 0.075, "mean_absolute_difference_as_percent_of_the_mean_size": 22.1, "mean_absolute_difference_in_changes_between_members_as_percent_of_their_mean_size": 32.4}, "r²SCAN against HSE06": {"on_each_member's_sign": {"agree": 2, "disagree": 0}, "on_each_pair's_order": {"agree": 1, "disagree": 0}, "mean_difference": 0.01, "mean_absolute_difference_as_percent_of_the_mean_size": 2.9, "mean_absolute_difference_in_changes_between_members_as_percent_of_their_mean_size": 5.9}}}, {"quantity": "the classical barrier to capturing a hole, in eV, where the level is in the gap and the curves give one under 2.5", "methods_and_checks": ["DFT, in supercells of 120 to 224 sites, with the screened hybrid HSE06, r²SCAN with 1/ε∞ of exact exchange (DD-r²SCAN), the middle-range hybrid HISS and plain r²SCAN. Each has its own band edges and its own curves, along the line between the two charges' minima. A small v is a vacancy. These missed their lab check: half of 16 in HSE06 were 0.12 to 2.3 eV where the measured activation energy is under 0.09, so a high one doesn't show that the real capture is slow."], "members": [{"member": "F_C in 3C-SiC"}, {"member": "F_C in 4H-SiC", "note": "It lies on the quasi-cubic site of C. +2 is never the stable charge. Its own record has further notes.", "r²SCAN": 0.0}]}]}